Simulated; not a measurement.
{"material": "amorphous B₂O₃ on Ge", "family": "amorphous insulators on silicon, germanium and other cubic channels", "design": {"channel": "Ge", "host": "B", "guest": null, "share": 0.1, "nitrogen": 0}, "what": "one periodic stack of amorphous B₂O₃ and Ge(001), with two interfaces", "formula": "B64Ge88O112", "method": "A stack is periodic, with two abrupt interfaces on Ge(001), and has no native oxide, interlayer, hydrogen or fixed charge. The insulator has just enough extra anions to take the electrons of the faces' cut bonds. The insulator was melted and quenched between the faces by the learned potential PET-MAD, with every mass set to 25 u, under restraints that keep the channel whole, its back bonds free of anions, the anions apart and the film unpolarised. Then r²SCAN relaxed it for up to about eight steps at one k-point, with the channel's inner planes held, and lined up the two sides by the potentials at their atoms. The insulator's edges are medians over 6 cells of the glass alone, which PET-MAD quenched and r²SCAN relaxed. They are from PBE0 with 1/ε∞ of exact exchange, in one snapshot of PET-MAD's zero-point and 300 K vibrations. The channel's edges are HSE06's at r²SCAN's lattice, with the valence edge raised as spin–orbit coupling raises r²SCAN's. The code is our DFT code, but for the channel's lattice and spin–orbit shift and the glass's ε∞, which are VASP's.", "check_against_measurements": {"summary": "This method failed its check, against internal photoemission from one group on 12 channels and photoemission from seven groups on silicon. Between channels, a change in the insulator's conduction edge over the channel's valence edge was 0.68 eV off (root mean square), where 0.5 was allowed and predicting no change gives 0.70. A change of insulator was 0.69 eV off for electrons, against 0.64, and 0.87 for holes, against 0.92. Without silica, both were about twice as far off as predicting no change. Against internal photoemission, the conduction edges of insulators other than silica lay 0.5 eV too low on silicon, on average, and 0.5 eV too high on germanium. Barriers for holes were 0.7 eV too high on average, and Al₂O₃'s and HfO₂'s on silicon 0.9 to 2.3 eV too high. Nine of the alloy channels weren't compared, SiGe among them. The channel's gap, which the barrier for electrons subtracts, is unchecked, as are the density, the permittivity and the bonds.", "properties": {}}, "caveats": ["The potential feels no long-range field, and it sets where the ions near the interface end up, and so the interface's dipole. Melting eight pairs again in r²SCAN moved their mean barriers by up to 0.7 eV, and the standard errors leave that out.", "A stack has a gap if r²SCAN gives it over 0.3 eV at its one k-point. The others are averaged in, and the mean is unsound if they are the majority.", "By our own rule, a cell is partly crystallised if its cations' strongest Bragg peak is over half a perfect crystal's. Glassy ones have 0.15 to 0.4 of it, and some lie between.", "The hybrid's gaps of these glasses can miss those of real films by about 2 eV either way. Silica's is 9.9 eV against a measured 8.9 (Afanas'ev and Stesmans, 2000)."], "this_stack": {"electron_barrier_ev": 5.726, "hole_barrier_ev": 4.04, "r2scan_gap_at_one_k_point_ev": 0.572}, "mean_of_all_stacks": {"electron_barrier_ev": 5.147, "hole_barrier_ev": 4.619, "percent_with_a_gap": 80.0}, "partly_crystallised": false, "strongest_bragg_peak_of_the_cations": 0.172, "mean_atom_of_the_channel_faces": {"bonds_to_insulator_anions": 2.0, "bonds_to_insulator_cations": 0.062, "bonds_along_the_face": 0.125, "share_with_under_four_bonds": 0.0}, "largest_force_left_ev_angstrom": 0.201, "quench_ps": 14.1, "structure_from_learned_potential": {"lattice_angstrom": [[11.361, 0.0, 0.0], [0.0, 11.361, 0.0], [0.0, 0.0, 33.783]], "sites_fractional": [["Ge", 0.0393, 0.0266, 0.4175], ["Ge", 0.1872, 0.1987, 0.4201], ["Ge", 0.0156, 0.545, 0.418], ["Ge", 0.26, 0.7491, 0.426], ["Ge", 0.4331, 0.9871, 0.4431], ["Ge", 0.7473, 0.236, 0.4133], ["Ge", 0.5011, 0.4842, 0.4239], ["Ge", 0.7431, 0.7747, 0.4119], ["Ge", 0.1141, 0.3734, 0.382], ["Ge", 0.3721, 0.1208, 0.3854], ["Ge", 0.1401, 0.8738, 0.3794], ["Ge", 0.3819, 0.6243, 0.3818], ["Ge", 0.6282, 0.3768, 0.3773], ["Ge", 0.8817, 0.1133, 0.3755], ["Ge", 0.5993, 0.8996, 0.3788], ["Ge", 0.8715, 0.6386, 0.3743], ["Ge", 0.998, 0.2515, 0.3362], ["Ge", 0.257, 0.002, 0.3372], ["Ge", 0.0066, 0.7573, 0.336], ["Ge", 0.2512, 0.4978, 0.34], ["Ge", 0.497, 0.2474, 0.339], ["Ge", 0.7461, 0.9945, 0.3358], ["Ge", 0.5015, 0.7504, 0.3376], ["Ge", 0.7513, 0.5028, 0.3359], ["Ge", 0.125, 0.125, 0.2943], ["Ge", 0.375, 0.375, 0.2943], ["Ge", 0.125, 0.625, 0.2943], ["Ge", 0.375, 0.875, 0.2943], ["Ge", 0.625, 0.125, 0.2943], ["Ge", 0.875, 0.375, 0.2943], ["Ge", 0.625, 0.625, 0.2943], ["Ge", 0.875, 0.875, 0.2943], ["Ge", 0.0, 0.0, 0.2522], ["Ge", 0.25, 0.25, 0.2522], ["Ge", 0.0, 0.5, 0.2522], ["Ge", 0.25, 0.75, 0.2522], ["Ge", 0.5, 0.0, 0.2522], ["Ge", 0.75, 0.25, 0.2522], ["Ge", 0.5, 0.5, 0.2522], ["Ge", 0.75, 0.75, 0.2522], ["Ge", 0.125, 0.375, 0.2102], ["Ge", 0.375, 0.125, 0.2102], ["Ge", 0.125, 0.875, 0.2102], ["Ge", 0.375, 0.625, 0.2102], ["Ge", 0.625, 0.375, 0.2102], ["Ge", 0.875, 0.125, 0.2102], ["Ge", 0.625, 0.875, 0.2102], ["Ge", 0.875, 0.625, 0.2102], ["Ge", 0.0, 0.25, 0.1681], ["Ge", 0.25, 0.0, 0.1681], ["Ge", 0.0, 0.75, 0.1681], ["Ge", 0.25, 0.5, 0.1681], ["Ge", 0.5, 0.25, 0.1681], ["Ge", 0.75, 0.0, 0.1681], ["Ge", 0.5, 0.75, 0.1681], ["Ge", 0.75, 0.5, 0.1681], ["Ge", 0.125, 0.125, 0.1261], ["Ge", 0.375, 0.375, 0.1261], ["Ge", 0.125, 0.625, 0.1261], ["Ge", 0.375, 0.875, 0.1261], ["Ge", 0.625, 0.125, 0.1261], ["Ge", 0.875, 0.375, 0.1261], ["Ge", 0.625, 0.625, 0.1261], ["Ge", 0.875, 0.875, 0.1261], ["Ge", 0.0069, 0.9979, 0.084], ["Ge", 0.2502, 0.2494, 0.0823], ["Ge", 0.0006, 0.5013, 0.0825], ["Ge", 0.251, 0.7461, 0.0845], ["Ge", 0.5005, 0.0043, 0.0876], ["Ge", 0.7514, 0.2477, 0.086], ["Ge", 0.4986, 0.5011, 0.0846], ["Ge", 0.7554, 0.7425, 0.085], ["Ge", 0.1356, 0.3866, 0.0404], ["Ge", 0.3826, 0.1196, 0.0434], ["Ge", 0.1269, 0.8674, 0.0414], ["Ge", 0.3671, 0.615, 0.042], ["Ge", 0.6253, 0.3724, 0.0467], ["Ge", 0.881, 0.1278, 0.0459], ["Ge", 0.6283, 0.8778, 0.0518], ["Ge", 0.8724, 0.6231, 0.0378], ["Ge", 0.9822, 0.2743, 0.0057], ["Ge", 0.2888, 0.9629, 0.0047], ["Ge", 0.9722, 0.7799, 0.9979], ["Ge", 0.2019, 0.5548, 0.9956], ["Ge", 0.5023, 0.256, 0.0027], ["Ge", 0.765, 0.9847, 0.0103], ["Ge", 0.4939, 0.7641, 0.0127], ["Ge", 0.7562, 0.4705, 0.0003], ["O", 0.8834, 0.2237, 0.5212], ["B", 0.5978, 0.7306, 0.8819], ["B", 0.3904, 0.696, 0.8665], ["B", 0.1432, 0.6531, 0.6628], ["O", 0.072, 0.2054, 0.6161], ["O", 0.6985, 0.7749, 0.8658], ["O", 0.3726, 0.7199, 0.7923], ["B", 0.4143, 0.6309, 0.7685], ["O", 0.2363, 0.8582, 0.8176], ["O", 0.0987, 0.131, 0.8659], ["B", 0.7282, 0.1975, 0.6935], ["B", 0.2074, 0.0813, 0.8641], ["O", 0.3122, 0.607, 0.8651], ["B", 0.2577, 0.2622, 0.5013], ["O", 0.4496, 0.9273, 0.6048], ["O", 0.3304, 0.6505, 0.5375], ["O", 0.3068, 0.1493, 0.8579], ["O", 0.0442, 0.7575, 0.9531], ["B", 0.6641, 0.7127, 0.951], ["O", 0.3979, 0.3817, 0.4462], ["B", 0.3629, 0.6515, 0.6518], ["B", 0.3925, 0.5207, 0.7084], ["O", 0.6887, 0.6433, 0.7356], ["O", 0.293, 0.1774, 0.5276], ["O", 0.4006, 0.8439, 0.4292], ["O", 0.2513, 0.744, 0.4796], ["O", 0.6331, 0.1399, 0.4307], ["O", 0.5328, 0.6739, 0.5455], ["B", 0.3916, 0.1715, 0.8853], ["O", 0.4394, 0.5083, 0.5742], ["B", 0.3742, 0.8366, 0.6129], ["O", 0.0003, 0.3961, 0.5329], ["B", 0.7347, 0.3385, 0.588], ["B", 0.2736, 0.8756, 0.8558], ["O", 0.6216, 0.3937, 0.8927], ["B", 0.6709, 0.1475, 0.9511], ["O", 0.2215, 0.2307, 0.9337], ["B", 0.0063, 0.5349, 0.6207], ["B", 0.1044, 0.4382, 0.8268], ["B", 0.6524, 0.6767, 0.5415], ["O", 0.1161, 0.5477, 0.8486], ["B", 0.8052, 0.7921, 0.5859], ["O", 0.8702, 0.722, 0.7576], ["O", 0.3843, 0.1151, 0.9223], ["B", 0.7405, 0.758, 0.8279], ["O", 0.4292, 0.5819, 0.6762], ["B", 0.0208, 0.5047, 0.5502], ["O", 0.7168, 0.7265, 0.5705], ["O", 0.9724, 0.0465, 0.5867], ["O", 0.4314, 0.403, 0.9202], ["O", 0.705, 0.6339, 0.508], ["B", 0.3417, 0.4377, 0.4771], ["O", 0.1382, 0.6358, 0.4189], ["O", 0.1417, 0.7276, 0.6945], ["O", 0.2948, 0.3761, 0.5078], ["O", 0.5854, 0.2303, 0.9592], ["O", 0.4553, 0.2113, 0.7253], ["O", 0.8337, 0.8259, 0.8167], ["B", 0.9895, 0.0931, 0.8532], ["O", 0.6866, 0.675, 0.8057], ["B", 0.0958, 0.3657, 0.7026], ["O", 0.4053, 0.4022, 0.7091], ["B", 0.3579, 0.2699, 0.6404], ["O", 0.2582, 0.8338, 0.603], ["O", 0.1497, 0.6838, 0.9002], ["O", 0.5238, 0.1023, 0.5786], ["O", 0.7413, 0.5979, 0.6471], ["O", 0.8688, 0.3688, 0.9885], ["O", 0.9468, 0.634, 0.9052], ["O", 0.0629, 0.4531, 0.7862], ["O", 0.3764, 0.9936, 0.5435], ["B", 0.9371, 0.8548, 0.464], ["B", 0.688, 0.4657, 0.9154], ["B", 0.3677, 0.4157, 0.9532], ["B", 0.7933, 0.7001, 0.7279], ["O", 0.337, 0.5572, 0.475], ["O", 0.4631, 0.2237, 0.6536], ["O", 0.3572, 0.8111, 0.8741], ["O", 0.0649, 0.86, 0.5813], ["B", 0.2768, 0.7927, 0.7867], ["B", 0.2782, 0.1265, 0.941], ["B", 0.5093, 0.198, 0.6893], ["O", 0.3234, 0.0355, 0.477], ["O", 0.767, 0.5386, 0.8972], ["B", 0.0882, 0.522, 0.7557], ["O", 0.0084, 0.3711, 0.8463], ["O", 0.9564, 0.5517, 0.4666], ["O", 0.2474, 0.6223, 0.6459], ["O", 0.8354, 0.8632, 0.4423], ["B", 0.4353, 0.607, 0.5521], ["B", 0.1908, 0.6085, 0.8701], ["O", 0.5863, 0.7405, 0.9226], ["O", 0.069, 0.5124, 0.5871], ["O", 0.5035, 0.3114, 0.5673], ["O", 0.8142, 0.2777, 0.4588], ["B", 0.1678, 0.9069, 0.5955], ["O", 0.6842, 0.2291, 0.5851], ["O", 0.0331, 0.2067, 0.9623], ["B", 0.5132, 0.3444, 0.8981], ["B", 0.1428, 0.2613, 0.6426], ["B", 0.8998, 0.3328, 0.5378], ["B", 0.107, 0.1901, 0.755], ["B", 0.8903, 0.8182, 0.7805], ["O", 0.6718, 0.0496, 0.9753], ["O", 0.8788, 0.3041, 0.8969], ["B", 0.9879, 0.3469, 0.8836], ["O", 0.7075, 0.4101, 0.6194], ["O", 0.8343, 0.7776, 0.6249], ["O", 0.6718, 0.4719, 0.9563], ["B", 0.248, 0.3063, 0.7951], ["O", 0.9967, 0.6097, 0.532], ["O", 0.5797, 0.5088, 0.4696], ["O", 0.9008, 0.4786, 0.6252], ["O", 0.8263, 0.2373, 0.6995], ["B", 0.0449, 0.6918, 0.9187], ["O", 0.7337, 0.1062, 0.4922], ["B", 0.6356, 0.6376, 0.7718], ["B", 0.8323, 0.6245, 0.9151], ["O", 0.862, 0.8792, 0.5658], ["O", 0.8123, 0.3808, 0.5606], ["O", 0.5623, 0.9964, 0.4739], ["B", 0.3034, 0.6529, 0.4983], ["B", 0.9718, 0.6406, 0.4937], ["O", 0.4832, 0.245, 0.8777], ["O", 0.2264, 0.8084, 0.7508], ["O", 0.2193, 0.3786, 0.8248], ["O", 0.1803, 0.2078, 0.786], ["O", 0.1851, 0.2397, 0.4705], ["B", 0.3983, 0.3127, 0.7369], ["O", 0.9678, 0.7587, 0.4857], ["O", 0.2308, 0.044, 0.9653], ["B", 0.4338, 0.3934, 0.585], ["B", 0.106, 0.2651, 0.9359], ["O", 0.073, 0.3577, 0.9135], ["O", 0.783, 0.6918, 0.945], ["O", 0.8944, 0.103, 0.8778], ["O", 0.5091, 0.6753, 0.863], ["O", 0.623, 0.1527, 0.6894], ["O", 0.9629, 0.9034, 0.7668], ["B", 0.1587, 0.7214, 0.734], ["O", 0.4192, 0.7437, 0.634], ["O", 0.6602, 0.6738, 0.4403], ["O", 0.103, 0.2638, 0.7233], ["B", 0.8097, 0.2011, 0.4906], ["O", 0.0416, 0.0888, 0.7533], ["O", 0.3481, 0.3269, 0.7726], ["O", 0.0097, 0.9528, 0.4639], ["B", 0.7845, 0.4981, 0.6305], ["O", 0.7458, 0.1618, 0.9211], ["O", 0.3588, 0.3633, 0.615], ["O", 0.3903, 0.3556, 0.9882], ["O", 0.0903, 0.477, 0.7174], ["O", 0.3978, 0.8629, 0.9869], ["B", 0.7967, 0.703, 0.6539], ["O", 0.0384, 0.6149, 0.6484], ["O", 0.2548, 0.221, 0.6517], ["O", 0.9735, 0.0397, 0.8184], ["B", 0.4477, 0.0108, 0.5756], ["B", 0.9661, 0.9288, 0.5775], ["O", 0.6237, 0.7038, 0.9891], ["O", 0.8176, 0.7408, 0.6913], ["B", 0.0739, 0.0931, 0.6021], ["B", 0.9958, 0.0129, 0.7799], ["O", 0.1009, 0.3578, 0.662], ["O", 0.8714, 0.8947, 0.9873], ["O", 0.3449, 0.5819, 0.7401], ["B", 0.5675, 0.2129, 0.5776], ["O", 0.5256, 0.5897, 0.7733], ["B", 0.6497, 0.6058, 0.4731], ["O", 0.1736, 0.0247, 0.6052], ["O", 0.2207, 0.9667, 0.8753], ["B", 0.8416, 0.1914, 0.8983], ["B", 0.3319, 0.0682, 0.5158], ["O", 0.2796, 0.497, 0.9541], ["B", 0.645, 0.0803, 0.4659], ["O", 0.1131, 0.6402, 0.7598]]}, "structure_after_r2scan": {"lattice_angstrom": [[11.361, 0.0, 0.0], [0.0, 11.361, 0.0], [0.0, 0.0, 33.783]], "sites_fractional": [["Ge", 0.0365, 0.0231, 0.4164], ["Ge", 0.1832, 0.1914, 0.4186], ["Ge", 0.0251, 0.5368, 0.4146], ["Ge", 0.255, 0.7515, 0.4192], ["Ge", 0.4217, 0.9891, 0.4397], ["Ge", 0.7414, 0.2343, 0.4131], ["Ge", 0.4869, 0.4828, 0.4219], ["Ge", 0.7473, 0.7625, 0.4132], ["Ge", 0.1198, 0.3679, 0.3792], ["Ge", 0.3704, 0.1228, 0.3826], ["Ge", 0.1346, 0.8773, 0.3765], ["Ge", 0.3768, 0.6208, 0.3796], ["Ge", 0.6244, 0.3781, 0.3786], ["Ge", 0.8804, 0.1164, 0.3766], ["Ge", 0.6137, 0.8793, 0.3747], ["Ge", 0.8741, 0.6333, 0.3735], ["Ge", 0.9973, 0.2497, 0.3353], ["Ge", 0.2554, 0.0029, 0.3355], ["Ge", 0.0049, 0.7562, 0.3354], ["Ge", 0.2494, 0.4963, 0.338], ["Ge", 0.4977, 0.2486, 0.3384], ["Ge", 0.7479, 0.9985, 0.3357], ["Ge", 0.4958, 0.7451, 0.336], ["Ge", 0.7485, 0.5014, 0.336], ["Ge", 0.125, 0.125, 0.2943], ["Ge", 0.375, 0.375, 0.2943], ["Ge", 0.125, 0.625, 0.2943], ["Ge", 0.375, 0.875, 0.2943], ["Ge", 0.625, 0.125, 0.2943], ["Ge", 0.875, 0.375, 0.2943], ["Ge", 0.625, 0.625, 0.2943], ["Ge", 0.875, 0.875, 0.2943], ["Ge", 0.0, 0.0, 0.2522], ["Ge", 0.25, 0.25, 0.2522], ["Ge", 0.0, 0.5, 0.2522], ["Ge", 0.25, 0.75, 0.2522], ["Ge", 0.5, 0.0, 0.2522], ["Ge", 0.75, 0.25, 0.2522], ["Ge", 0.5, 0.5, 0.2522], ["Ge", 0.75, 0.75, 0.2522], ["Ge", 0.125, 0.375, 0.2102], ["Ge", 0.375, 0.125, 0.2102], ["Ge", 0.125, 0.875, 0.2102], ["Ge", 0.375, 0.625, 0.2102], ["Ge", 0.625, 0.375, 0.2102], ["Ge", 0.875, 0.125, 0.2102], ["Ge", 0.625, 0.875, 0.2102], ["Ge", 0.875, 0.625, 0.2102], ["Ge", 0.0, 0.25, 0.1681], ["Ge", 0.25, 0.0, 0.1681], ["Ge", 0.0, 0.75, 0.1681], ["Ge", 0.25, 0.5, 0.1681], ["Ge", 0.5, 0.25, 0.1681], ["Ge", 0.75, 0.0, 0.1681], ["Ge", 0.5, 0.75, 0.1681], ["Ge", 0.75, 0.5, 0.1681], ["Ge", 0.125, 0.125, 0.1261], ["Ge", 0.375, 0.375, 0.1261], ["Ge", 0.125, 0.625, 0.1261], ["Ge", 0.375, 0.875, 0.1261], ["Ge", 0.625, 0.125, 0.1261], ["Ge", 0.875, 0.375, 0.1261], ["Ge", 0.625, 0.625, 0.1261], ["Ge", 0.875, 0.875, 0.1261], ["Ge", 0.0054, 0.9993, 0.0839], ["Ge", 0.2514, 0.2479, 0.083], ["Ge", 0.9972, 0.5058, 0.0816], ["Ge", 0.2437, 0.7508, 0.0841], ["Ge", 0.5002, 0.006, 0.0864], ["Ge", 0.7499, 0.2485, 0.0856], ["Ge", 0.5004, 0.5005, 0.0854], ["Ge", 0.7515, 0.7445, 0.0846], ["Ge", 0.1205, 0.3707, 0.0413], ["Ge", 0.3802, 0.1217, 0.0409], ["Ge", 0.123, 0.8732, 0.0392], ["Ge", 0.3752, 0.6274, 0.0448], ["Ge", 0.6266, 0.3751, 0.0449], ["Ge", 0.8749, 0.1237, 0.0447], ["Ge", 0.6256, 0.8781, 0.0491], ["Ge", 0.867, 0.6279, 0.0362], ["Ge", 0.9721, 0.2648, 0.0023], ["Ge", 0.2821, 0.9702, 0.0017], ["Ge", 0.9688, 0.782, 0.9966], ["Ge", 0.2711, 0.4819, 0.0054], ["Ge", 0.5036, 0.2588, 0.0013], ["Ge", 0.7631, 0.9816, 0.0072], ["Ge", 0.4864, 0.7742, 0.0089], ["Ge", 0.7575, 0.4719, 0.9985], ["O", 0.8596, 0.2226, 0.5228], ["B", 0.5627, 0.6966, 0.8743], ["B", 0.3574, 0.6933, 0.8544], ["B", 0.0688, 0.6657, 0.6635], ["O", 0.0096, 0.2014, 0.6217], ["O", 0.6633, 0.7428, 0.8587], ["O", 0.3485, 0.7397, 0.7787], ["B", 0.3718, 0.6406, 0.7569], ["O", 0.2288, 0.8869, 0.8074], ["O", 0.0858, 0.1325, 0.869], ["B", 0.6915, 0.2446, 0.6859], ["B", 0.1985, 0.0942, 0.8626], ["O", 0.2678, 0.6175, 0.8484], ["B", 0.2365, 0.2602, 0.4986], ["O", 0.3932, 0.9332, 0.6039], ["O", 0.2948, 0.6449, 0.5303], ["O", 0.2898, 0.1739, 0.8573], ["O", 0.0472, 0.7318, 0.9555], ["B", 0.6364, 0.7002, 0.9436], ["O", 0.3811, 0.3798, 0.4423], ["B", 0.2906, 0.6576, 0.6479], ["B", 0.3201, 0.5186, 0.7029], ["O", 0.6501, 0.6561, 0.7232], ["O", 0.2676, 0.1721, 0.524], ["O", 0.3943, 0.8464, 0.4241], ["O", 0.2352, 0.7459, 0.4719], ["O", 0.6302, 0.129, 0.4263], ["O", 0.494, 0.6387, 0.5482], ["B", 0.3805, 0.1883, 0.883], ["O", 0.3577, 0.5093, 0.5784], ["B", 0.3154, 0.8418, 0.6088], ["O", 0.9641, 0.3989, 0.5369], ["B", 0.6813, 0.35, 0.579], ["B", 0.2666, 0.8897, 0.8458], ["O", 0.6238, 0.3959, 0.8901], ["B", 0.6594, 0.1458, 0.9494], ["O", 0.2141, 0.2489, 0.9369], ["B", 0.9545, 0.5398, 0.6186], ["B", 0.0575, 0.4481, 0.8245], ["B", 0.5951, 0.6949, 0.5398], ["O", 0.0672, 0.5552, 0.8477], ["B", 0.748, 0.8164, 0.5773], ["O", 0.828, 0.7369, 0.7478], ["O", 0.3739, 0.1338, 0.9201], ["B", 0.6934, 0.7491, 0.8191], ["O", 0.3512, 0.5742, 0.6688], ["B", 0.9879, 0.5097, 0.5511], ["O", 0.6417, 0.7713, 0.566], ["O", 0.9129, 0.0482, 0.5885], ["O", 0.4286, 0.4153, 0.9137], ["O", 0.6536, 0.6759, 0.5044], ["B", 0.3176, 0.434, 0.4722], ["O", 0.1309, 0.6431, 0.4052], ["O", 0.0619, 0.7382, 0.6952], ["O", 0.2794, 0.3717, 0.5041], ["O", 0.5769, 0.2339, 0.9558], ["O", 0.4387, 0.2403, 0.7248], ["O", 0.7829, 0.8239, 0.8097], ["B", 0.983, 0.0866, 0.8534], ["O", 0.6298, 0.6836, 0.7935], ["B", 0.0374, 0.3785, 0.7032], ["O", 0.3243, 0.3992, 0.7051], ["B", 0.2969, 0.2645, 0.644], ["O", 0.2055, 0.8409, 0.5925], ["O", 0.133, 0.6967, 0.8941], ["O", 0.4693, 0.1116, 0.5795], ["O", 0.7003, 0.6121, 0.6371], ["O", 0.8722, 0.3737, 0.9864], ["O", 0.927, 0.6754, 0.8999], ["O", 0.0064, 0.4656, 0.7854], ["O", 0.3536, 0.9883, 0.538], ["B", 0.9311, 0.8483, 0.4614], ["B", 0.6937, 0.464, 0.9136], ["B", 0.3683, 0.4292, 0.9463], ["B", 0.7534, 0.7158, 0.7173], ["O", 0.2942, 0.5505, 0.4674], ["O", 0.4048, 0.2187, 0.6548], ["O", 0.3416, 0.8112, 0.8622], ["O", 0.0161, 0.8768, 0.5679], ["B", 0.2512, 0.8119, 0.7769], ["B", 0.2702, 0.1418, 0.9404], ["B", 0.4743, 0.2181, 0.6871], ["O", 0.307, 0.0401, 0.4714], ["O", 0.7766, 0.534, 0.8963], ["B", 0.0353, 0.5354, 0.7555], ["O", 0.9719, 0.3714, 0.8455], ["O", 0.9929, 0.5337, 0.4655], ["O", 0.1723, 0.6468, 0.6447], ["O", 0.8228, 0.8645, 0.4434], ["B", 0.3841, 0.5947, 0.5522], ["B", 0.1533, 0.6199, 0.8621], ["O", 0.5536, 0.6915, 0.9151], ["O", 0.0323, 0.5269, 0.5881], ["O", 0.4432, 0.321, 0.5703], ["O", 0.7966, 0.2769, 0.46], ["B", 0.1144, 0.9155, 0.5877], ["O", 0.6299, 0.241, 0.5766], ["O", 0.0205, 0.2038, 0.9576], ["B", 0.5137, 0.3511, 0.8936], ["B", 0.0844, 0.2594, 0.6466], ["B", 0.8627, 0.3363, 0.5371], ["B", 0.0433, 0.206, 0.7566], ["B", 0.8443, 0.8251, 0.7745], ["O", 0.6596, 0.0566, 0.9771], ["O", 0.8625, 0.296, 0.8994], ["B", 0.9652, 0.345, 0.8831], ["O", 0.654, 0.4259, 0.6091], ["O", 0.7917, 0.7897, 0.6138], ["O", 0.673, 0.4691, 0.9542], ["B", 0.2008, 0.3153, 0.7923], ["O", 0.9697, 0.6102, 0.5291], ["O", 0.5388, 0.5297, 0.4696], ["O", 0.8506, 0.4798, 0.6156], ["O", 0.785, 0.2963, 0.6892], ["B", 0.0334, 0.7016, 0.9158], ["O", 0.7211, 0.0989, 0.49], ["B", 0.5906, 0.6463, 0.7579], ["B", 0.819, 0.6388, 0.9103], ["O", 0.8112, 0.8936, 0.555], ["O", 0.7606, 0.3865, 0.5507], ["O", 0.5483, 0.9948, 0.4707], ["B", 0.2742, 0.6485, 0.4911], ["B", 0.9736, 0.6295, 0.4896], ["O", 0.4784, 0.2531, 0.8739], ["O", 0.1804, 0.8176, 0.7447], ["O", 0.1749, 0.3958, 0.8194], ["O", 0.1278, 0.2194, 0.7846], ["O", 0.1631, 0.2417, 0.4673], ["B", 0.3524, 0.3201, 0.7351], ["O", 0.962, 0.7407, 0.4749], ["O", 0.2243, 0.0521, 0.9621], ["B", 0.3666, 0.3944, 0.589], ["B", 0.0944, 0.2703, 0.9337], ["O", 0.0596, 0.3579, 0.9097], ["O", 0.7555, 0.7019, 0.9377], ["O", 0.8781, 0.1028, 0.8722], ["O", 0.4708, 0.653, 0.8537], ["O", 0.5922, 0.1889, 0.6809], ["O", 0.9183, 0.9137, 0.765], ["B", 0.1019, 0.7329, 0.733], ["O", 0.3531, 0.747, 0.6303], ["O", 0.6727, 0.6431, 0.4356], ["O", 0.0323, 0.2794, 0.7253], ["B", 0.7916, 0.1976, 0.4911], ["O", 0.9711, 0.1091, 0.7571], ["O", 0.3055, 0.3198, 0.7712], ["O", 0.0068, 0.9433, 0.4615], ["B", 0.7358, 0.5082, 0.6215], ["O", 0.7315, 0.1452, 0.9183], ["O", 0.2925, 0.356, 0.618], ["O", 0.3943, 0.373, 0.9844], ["O", 0.0384, 0.4918, 0.7168], ["O", 0.3877, 0.8677, 0.9827], ["B", 0.7563, 0.7171, 0.644], ["O", 0.9675, 0.6182, 0.6485], ["O", 0.1945, 0.2145, 0.6558], ["O", 0.9862, 0.0181, 0.8209], ["B", 0.4036, 0.0139, 0.5744], ["B", 0.9134, 0.94, 0.5706], ["O", 0.6013, 0.7061, 0.9822], ["O", 0.7782, 0.7583, 0.6808], ["B", 0.0145, 0.0929, 0.6048], ["B", 0.9589, 0.0156, 0.7817], ["O", 0.0488, 0.3637, 0.6629], ["O", 0.8697, 0.8957, 0.9817], ["O", 0.2871, 0.5858, 0.7352], ["B", 0.511, 0.2229, 0.5767], ["O", 0.482, 0.5947, 0.7552], ["B", 0.621, 0.617, 0.4713], ["O", 0.1164, 0.0271, 0.6038], ["O", 0.2255, 0.9797, 0.8683], ["B", 0.8262, 0.1837, 0.8963], ["B", 0.3097, 0.0652, 0.5113], ["O", 0.278, 0.507, 0.9531], ["B", 0.6357, 0.0739, 0.4627], ["O", 0.066, 0.6522, 0.7605]]}, "definitions": "The barrier for holes is the channel's valence edge less the insulator's, and that for electrons is the insulator's conduction edge less the channel's. By our own rule, the glass's valence edge passes over one filled level for every 20 anions, which in oxides usually puts it 0.2 to 0.7 eV under the highest, and with nitrogen can put it further. Its conduction edge passes over up to as many empty levels that are spread over fewer than ten atoms.", "run_times": ["r²SCAN and HSE06 on the channel's crystal in our DFT code (8 atoms): 44 s on 16 vCPUs (Intel Xeon).", "melt, quench and vibrations of the glass with PET-MAD, 6 runs (130 atoms): 1,594 to 1,760 s each on 4 vCPUs (Intel Xeon).", "r²SCAN relaxation of the glass in our DFT code, 6 runs (130 atoms): 505 to 1,236 s each on 16 vCPUs (AMD EPYC, Intel Xeon).", "levels of the glass in our DFT code, once with HSE06 and twice with dielectric-dependent PBE0, 6 runs (130 atoms): 222 to 370 s each on 16 vCPUs (AMD EPYC, Intel Xeon).", "melt and quench of the insulator on the channel with PET-MAD, 10 runs (264 atoms): 1,296 to 1,881 s each on 16 vCPUs (AMD EPYC).", "r²SCAN relaxation of the stack in our DFT code, 10 runs (264 atoms): 231 to 494 s each on 16 vCPUs (AMD EPYC, Intel Xeon)."]}